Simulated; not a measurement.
{"formula": "SrCu4Si2", "space_group": "Cmmm", "property": "relaxed structure and formation energy", "method": {"name": "r²SCAN", "program": "dft", "known_error": "On alloys and other crystals with few anions or none in our tests, it missed measured formation enthalpies by 0.05 eV per atom and volumes by 1.5% on average. Its competing phases and elements may have used any of our builds. Put on one zero, their energies agreed within 0.13 meV per atom in nine of ten, but about one magnetic run in fifty ended in another state."}, "notes": ["A learned potential took the relaxation's first steps, and DFT finished it. No distortion of lower symmetry was looked for, except any that an order of spins or orbitals brings, so the crystal may be unstable against one.", "The hull is built from a list of measured and predicted phases of these elements, in the same method. Most of those were relaxed by a learned potential and then loosely by DFT, which in a few left the potential's cell as it was.", "In our tests the cohesive energies of 22 transition metals missed by 0.4 eV per atom on average, and a compound carries its elements' errors in proportion.", "The states at the Fermi level are averaged over about 0.1 eV.", "A label such as Cu1 counts that element's sites, in the structure's order.", "The formation energy is relative to fcc Sr (ferromagnetic in r²SCAN, unlike the real metal; the moments lower that metal by about 8 meV per Sr atom), fcc Cu and diamond Si.", "Our list of phases has no other structure of this formula, so none was compared."], "values": {"formation_energy_eV_per_atom": -0.233, "energy_above_hull_meV_per_atom": 53, "cohesive_energy_eV_per_atom": 4.05, "band_gap_eV": 0.0, "states_at_fermi_level_per_eV_per_atom": 0.35, "unenhanced_sommerfeld_coefficient_mJ_per_K2_per_mol_of_atoms": 0.83, "density_g_per_cm3": 6.02, "volume_Å3_per_atom": 15.68, "magnetic_order": "none", "dimensions_of_bonding": 3, "is_polar": false, "nearest_neighbours_Å": {"Cu–Si": 2.37, "Sr–Cu": 3.19}, "neighbours": {"Sr": "8 Cu (4 at 3.19 and 4 at 3.22 Å) and 8 Si at 3.21 Å", "Cu1": "2 Si at 2.38 Å, 8 Cu (4 at 2.55 and 4 at 2.94 Å) and 2 Sr at 3.19 Å", "Cu2": "3 Si (2 at 2.37 and 1 at 2.60 Å), 8 Cu (2 at 2.52, 2 at 2.55 and 4 at 2.94 Å) and 2 Sr at 3.22 Å", "Si": "5 Cu (2 at 2.37, 2 at 2.38 and 1 at 2.60 Å), 1 Si at 2.59 Å and 4 Sr at 3.21 Å"}, "lowest_mixture_of_other_formulas": [{"formula": "SrCu9Si4", "space_group": "I4/mcm", "share_of_atoms": 0.4, "formation_energy_eV_per_atom": -0.243, "structure_is_from": "the Materials Project"}, {"formula": "Sr2CuSi3", "space_group": "Fmmm", "share_of_atoms": 0.343, "formation_energy_eV_per_atom": -0.549, "structure_is_from": "OQMD"}, {"formula": "Cu", "share_of_atoms": 0.257}], "energy_above_that_mixture_meV_per_atom": 53}, "structure": {"cell": {"a": 4.144, "b": 12.68, "c": 4.176}, "sites": [["Sr", "2a", 0, 0, 0], ["Cu", "4i", 0, 0.3086, 0], ["Cu", "4j", 0, 0.1934, 0.5], ["Si", "4j", 0, 0.3981, 0.5]], "relaxed_in": "r²SCAN", "before_relaxation": {"source": "a calculated one from the Alexandria database", "space_group": "Cmmm", "cell": {"a": 4.183, "b": 12.713, "c": 4.219}, "sites": [["Sr", "2a", 0, 0, 0], ["Cu", "4i", 0, 0.3103, 0], ["Cu", "4j", 0, 0.193, 0.5], ["Si", "4j", 0, 0.4004, 0.5]]}}, "notes_on_the_results": {"notes": ["The relaxed crystal is itself among the listed phases, one from Alexandria.", "No lower state came from starting with parallel spins."]}, "run_times": {"relaxation_and_ground_state": ["The learned potential PET-MAD, first guess at the structure, which DFT may not use (7 atoms): 17 s on 4 vCPUs (AMD EPYC).", "r²SCAN single point, 5 runs (7 atoms): from 7 s (120 k-points, spin-polarised) to 40 s (288 k-points, spin-polarised, light settings) on 4 vCPUs, summing to 85 s.", "r²SCAN relaxation, 2 runs (7 atoms, 5 steps): 16 s (324 k-points) and 33 s (768 k-points) on 4 vCPUs (Intel Xeon 6975P-C).", "r²SCAN single point with band energies (7 atoms, 400 k-points, bands at 318 k-points): 16 s on 4 vCPUs (Intel Xeon 6975P-C).", "Together these used 11 vCPU-minutes."]}}